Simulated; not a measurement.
{"formula": "ZrNiSn", "space_group": "F-43m", "property": "relaxed structure and ground state", "method": {"name": "MS2", "program": "VASP 6.6.1", "in_general": "The crystal is relaxed with density functional theory in VASP, a plane-wave PAW code, using MS2, a meta-GGA functional, with spin. DFT starts from a learned potential's guess (PET-MAD or PET-OMat) where that lies near the starting structure, and from the starting structure too where the guess goes far. A few collinear magnetic orders are tried wherever a moment survives, and the relaxation keeps the starting symmetry unless such an order lowers it. All this is at 0 K, for perfectly ordered crystals, without zero-point energy, spin–orbit coupling, a Hubbard U or long-range dispersion forces. VASP gives the energies, forces and stresses, and our own optimiser moves the atoms and the cell, with the stress corrected for the finite cutoff. In our tests, runs on one structure settled in states up to 0.17 eV per atom apart, and volumes were up to 8% too small."}, "structure": {"cell": {"a": 6.087}, "sites": [["Zr", "4a", 0, 0, 0], ["Ni", "4c", 0.25, 0.25, 0.25], ["Sn", "4b", 0.5, 0.5, 0.5]], "relaxed_in": "MS2", "starting_structure": "a calculated one from the Materials Project", "before_relaxation": {"space_group": "F-43m", "cell": {"a": 6.115}, "sites": [["Zr", "4a", 0, 0, 0], ["Ni", "4c", 0.25, 0.25, 0.25], ["Sn", "4b", 0.5, 0.5, 0.5]]}}, "values": {"volume_Å3_per_atom": 18.79, "density_g_per_cm3": 7.91, "formation_energy_eV_per_atom": -0.742, "band_gap_eV": 0.51, "least_direct_gap_eV": 0.97, "magnetic_order": "none"}, "notes_on_the_results": {"notes": ["Relaxed ZrNiSn: space group F-43m, 3 atoms in the primitive cell, 18.79 Å³ per atom, 7.91 g/cm³", "Neighbours: Zr has 4 Ni at 2.64 Å and 6 Sn at 3.04 Å. Ni has 4 Sn at 2.64 Å and 4 Zr at 2.64 Å. Sn has 4 Ni at 2.64 Å and 6 Zr at 3.04 Å.", "Formation energy: −0.742 eV per atom, from hcp Zr (space group P6_3/mmc), ferromagnetic fcc Ni (space group Fm-3m) and white Sn (space group I4_1/amd; MS2 puts this form 43 meV per atom lower than grey Sn).", "Magnetism: no moments survive from a start with parallel spins.", "Band gap (MS2): 0.51 eV, indirect, from Γ to X. The least direct gap is 0.97 eV, at X."]}, "run_times": {"this_calculation": ["VASP, MS2 single point, 3 runs (3 atoms): from 2.0 min (5×5×5 k-mesh, spin-polarised, light settings) to 2.2 min (8×8×8 k-mesh) on 4 vCPUs, summing to 6.3 min.", "The learned potential PET-OMat, finite-difference Hessian to precondition DFT's relaxation (3 atoms): 9 s on 4 vCPUs (AMD EPYC).", "VASP, MS2 relaxation (3 atoms, 6×6×6 k-mesh, 3 steps): 3.8 min on 4 vCPUs (AMD EPYC).", "VASP, MS2 single point with band energies (3 atoms, 7×7×7 k-mesh, bands at 90 k-points): 5.1 min on 4 vCPUs (AMD EPYC).", "Together these used 61 vCPU-minutes."]}}